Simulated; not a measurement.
{"formula": "Sc7S", "space_group": "Cmcm", "property": "magnetic moments under pressure", "method": {"name": "r²SCAN, from cells of slightly less and more volume with the shape and atoms relaxed, at 0 K", "program": "dft", "known_error": "In our tests of r²SCAN on three strongly magnetic metals, the net moment's fall with pressure was within 12% of the measured one in two of them, but three times too small in YFe₂, and in 29 crystals whose d ln m/d ln V was 1 or more, another meta-GGA found no magnetic order in half, and typically differed by a factor of two in the rest."}, "caution": "The crystal's structure or ground state is in some doubt; see the notes after the results.", "structure": {"cell": {"a": 3.516, "b": 11.473, "c": 17.849}, "sites": [["Sc", "4c", 0, 0.0346, 0.25], ["Sc", "8f", 0, 0.1446, 0.0153], ["Sc", "8f", 0, 0.2522, 0.6558], ["Sc", "8f", 0, 0.476, 0.1101], ["S", "4c", 0, 0.3558, 0.25]], "relaxed_in": "r²SCAN", "starting_structure": "a guess, made by putting other elements into a known structure and scaling its cell"}, "values": {"log_moment_slope_with_log_volume": 0.97, "hydrostatic_bulk_modulus_GPa": 64.4}, "ground_state": {"method": "r²SCAN", "program": "dft", "energy_above_hull_meV_per_atom": 58, "magnetic_order": "ferromagnetic", "kind_of_order_is_decided_in_this_method": false}, "notes_on_the_results": {"notes": ["With 2% less and more volume (steps of 0.02 in ln V), and the shape and atoms relaxed, in the same magnetic order, the pressure changes by +1.33 and −1.25 GPa, which is a bulk modulus of 64.4 GPa. Each 1% of volume changes a by 0.30%, b by 0.40% and c by 0.30%.", "The integral of the spin density's size, which is 0.35 μB per atom, changes by −2.03% when squeezed and by +1.87% when stretched, so d ln m/d ln V is 0.97. The net moment changes by −0.001 and 0.000 μB per formula unit.", "The remaining notes are on the crystal's structure and ground state.", "The magnetic order is undecided, since the lowest states are too close to rank with confidence. DFT often gives a metal weak moments that the real one lacks, so this one's may not be real.", "In its magnetic order, a distortion shifts atoms by up to 0.02 Å, which is averaged out in the structure that is given."]}, "run_times": {"this_property": ["r²SCAN relaxation in a fixed cell, 8 runs (16 atoms, 300 k-points, spin-polarised): from 3.0 min (4 steps) to 4.6 min (5 steps) on 16 vCPUs (AMD EPYC), summing to 30 min."]}}